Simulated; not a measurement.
{"formula": "Ti3Rh4Al8", "space_group": "Fm-3m", "property": "electric field gradients and quadrupole couplings", "method": {"name": "r²SCAN", "program": "dft", "known_error": "In our tests on 74 crystals, none a known magnet or with a U, 83 quadrupole couplings lay typically 10% from the measured ones, but small ones can be far off, and in four salts with nearly degenerate d orbitals Fe's Mössbauer splittings were mostly 1.6 to 3 times too large."}, "notes": ["The gradients are for atoms at rest. Vzz is the tensor's principal value of largest size. A coupling is the size of eQVzz/h, for the isotope's tabulated quadrupole moment Q (Stone, IAEA, INDC(NDS)-0833, 2021). A site's number counts its element's sites in the structure's order."], "caution": "Some of these results are doubtful; see the notes after them.", "structure": {"cell": {"a": 12.094}, "sites": [["Ti", "24e", 0.2094, 0, 0], ["Rh", "4a", 0, 0, 0], ["Rh", "4b", 0.5, 0.5, 0.5], ["Rh", "24d", 0, 0.25, 0.25], ["Al", "32f", 0.1571, 0.1571, 0.1571], ["Al", "32f", 0.3788, 0.3788, 0.3788]], "relaxed_in": "r²SCAN", "starting_structure": "a calculated one from the Alexandria database"}, "values": {"sites": {"Ti": {"Vzz_1e21_V_per_m2": 2.63, "asymmetry": 0.0, "isotope": "49Ti", "quadrupole_coupling_size_MHz": 15.7, "highest_NQR_line_MHz": 3.36}, "Rh1": {"Vzz_1e21_V_per_m2": 0.06, "asymmetry": 0.0}, "Rh2": {"Vzz_1e21_V_per_m2": null}, "Rh3": {"Vzz_1e21_V_per_m2": -5.26, "asymmetry": 0.44}, "Al1": {"Vzz_1e21_V_per_m2": 3.79, "asymmetry": 0.01, "Vzz_axis": "along ⟨111⟩", "isotope": "27Al", "quadrupole_coupling_size_MHz": 13.4, "highest_NQR_line_MHz": 4.03}, "Al2": {"Vzz_1e21_V_per_m2": 0.08, "asymmetry": 0.16, "Vzz_axis": "along ⟨111⟩ (towards a neighbouring Rh)", "isotope": "27Al", "quadrupole_coupling_size_MHz": 0.3, "highest_NQR_line_MHz": 0.09}}}, "ground_state": {"method": "r²SCAN", "program": "dft", "energy_above_hull_meV_per_atom": 22, "magnetic_order": "antiferromagnetic", "kind_of_order_is_decided_in_this_method": false}, "notes_on_the_results": {"notes": ["In 10²¹ V/m², Vzz comes out as +0.01 (asymmetry 0.00) at Rh2. That isn't given as a value, since it changes much with the k-points.", "At Al2, a coarser mesh of k-points changes the gradient by 10%.", "By Löwdin's projections, Al1's p orbital along the axis of Vzz holds 0.70 electrons, and the two across it 0.82 each on average; Al2's p orbital along the axis of Vzz holds 0.74 electrons, and the two across it 0.79 each on average. These counts move charge from anions to cations, so they compare only between sites with like neighbours, and to about 0.03 electron. In our tests an imbalance of under 0.2 electron followed the gradient poorly.", "At Ti, Rh1 and Rh3, a coarser mesh of k-points may change the gradient by up to a quarter, or by 0.04 × 10²¹ V/m² where it is small.", "The gradients are those of the magnetic state, whose order, uneven filling of the orbitals or slight distortion can give a site a gradient or an asymmetry that the structure's symmetry forbids. Where it makes a site's atoms differ, the largest is given. Vzz runs from +2.43 to +2.63 at Ti and from −5.26 to −4.96 at Rh3. An NQR line leaves out the hyperfine field of that order, which would split it.", "The remaining notes are on the crystal's structure and ground state.", "The magnetic order is undecided, since the lowest states are too close to rank with confidence. Only some starts reach its moments, and DFT often gives such a metal moments that the real one lacks, so this one's may not be real."]}, "run_times": {"this_property": ["r²SCAN single point with electric field gradients, 2 runs (60 atoms, spin-polarised): 3.3 min (64 k-points) and 4.7 min (108 k-points) on 16 vCPUs (Intel Xeon).", "r²SCAN single point (60 atoms, 108 k-points, spin-polarised): 3.9 min on 16 vCPUs (Intel Xeon).", "Together these used 3.2 vCPU-hours."]}}